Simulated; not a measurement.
{"formula": "C18H4F4N4S4", "space_group": "P-1", "property": "orbital make-up of the electronic states", "method": {"name": "r²SCAN+rVV10, with Löwdin's projections of the states", "program": "our DFT code", "known_error": "In our tests on 61 crystals, our DFT code and VASP agreed within 0.05 eV on a centre and 1 point on a share nine times in ten, but another choice of orbitals often changes a share by 10 to 60% of itself, and typically moves a centre by 0.1 eV, or by 0.3 for an early metal's d and 0.7 for a metal's p."}, "notes": ["Our DFT code projects the states on free atoms' orbitals, made orthogonal by Löwdin's method, and our own script averages over energy, so counts and shares are approximate.", "A shell's centre is the mean energy of the middle 80% of its filled states, over all its element's atoms, and its marks are the means around their 10% and 90% points. Its count includes its share of the bonds, so a formally empty shell has one too.", "Energies are from the valence-band top, and states are counted down to −12 eV. A shell may have gaps between its marks, so its centre is a mean and needn't be a level. Weight in a distant band can pull a mark far out, and the centre too.", "The shares of the highest filled and the lowest empty state are means over any states that are degenerate with them. Those within 0.3 eV can differ, since a flatter band nearby can outweigh that state.", "The rest of the states lies in shells that aren't named, such as most elements' outer s, or in no orbital, as between the atoms."], "caution": "Some of these results are doubtful; see the notes after them.", "values": {"filled_shells": {"C 2p": {"electrons_per_atom": 2.3, "centre_eV": -6.24, "lower_mark_eV": -9.9, "upper_mark_eV": -2.1}, "H 1s": {"electrons_per_atom": 0.6, "centre_eV": -6.94, "lower_mark_eV": -9.3, "upper_mark_eV": -5.0}, "N 2p": {"electrons_per_atom": 3.3, "centre_eV": -4.75, "lower_mark_eV": -9.2, "upper_mark_eV": -2.0}, "S 3p": {"electrons_per_atom": 3.7, "centre_eV": -4.82, "lower_mark_eV": -8.4, "upper_mark_eV": -1.6}, "F 2p": {"electrons_per_atom": 5.0, "centre_eV": -7.24, "lower_mark_eV": -10.2, "upper_mark_eV": -4.5}}, "shares_within_0.3_eV_of_the_valence_band_top_percent": {"S 3p": 48, "C 2p": 39, "N 2p": 10, "F 2p": 1, "the rest": 2}, "shares_within_0.3_eV_of_the_conduction_band_bottom_percent": {"C 2p": 49, "N 2p": 38, "S 3p": 7, "F 2p": 2, "the rest": 4}, "shares_of_the_highest_filled_state_percent": {"S 3p": 47, "C 2p": 39, "N 2p": 11, "F 2p": 1, "the rest": 2}, "shares_of_the_lowest_empty_state_percent": {"C 2p": 55, "N 2p": 38, "F 2p": 2, "S 3p": 2, "the rest": 4}}, "structure": {"cell": {"a": 4.291, "b": 6.5, "c": 14.861, "alpha": 82.45, "beta": 91.92, "gamma": 77.38}, "sites": [["C", "2i", 0.0483, 0.0135, 0.1245], ["C", "2i", 0.0619, 0.6133, 0.8581], ["C", "2i", 0.0882, 0.2217, 0.0992], ["C", "2i", 0.0853, 0.469, 0.4648], ["C", "2i", 0.1401, 0.0327, 0.8068], ["C", "2i", 0.2546, 0.6554, 0.7863], ["C", "2i", 0.2909, 0.8676, 0.76], ["C", "2i", 0.3998, 0.2434, 0.3526], ["C", "2i", 0.4307, 0.4576, 0.3254], ["H", "2i", 0.0303, 0.4538, 0.8793], ["H", "2i", 0.177, 0.1918, 0.7873], ["N", "2i", 0.4011, 0.4929, 0.7421], ["N", "2i", 0.4685, 0.9144, 0.6891], ["S", "2i", 0.179, 0.2026, 0.4471], ["S", "2i", 0.229, 0.6492, 0.3881], ["F", "2i", 0.2032, 0.8611, 0.0794], ["F", "2i", 0.2801, 0.2541, 0.0324]], "relaxed_in": "r²SCAN+rVV10", "starting_structure": "a measured one from the Crystallography Open Database"}, "ground_state": {"method": "r²SCAN+rVV10", "program": "our DFT code", "energy_above_hull_meV_per_atom": 302, "magnetic_order": "none"}, "notes_on_the_results": {"notes": ["What a shell has below the lowest energy that is counted, as in the 2s bands of N, O and F, is left out, so its count can be short. That limit may run through a band here, so the marks and centres of F 2p may depend on it.", "The remaining notes are on the crystal's structure and ground state.", "Its cell's a ends 11% longer than in the measured structure from which it began, which is beyond the usual error.", "In our tests on crystals of molecules, so narrow a gap in r²SCAN+rVV10 was typically 25 to 40% narrower than HSE06's, which may itself be too narrow."]}, "run_times": {"this_property": ["Our DFT code, r²SCAN+rVV10 single point with density of states (34 atoms, 72 k-points, 468-point k-mesh for the density of states): 1.7 min on 16 vCPUs (AMD EPYC)."]}}